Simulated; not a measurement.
{"formula": "AgSnO(AsO4)", "space_group": "C2/c", "property": "point defect", "of": {"defect": "Sn on Ag's site"}, "method": {"name": "HSE06 supercell at one k-point, with the atoms held where r²SCAN left them after a search in PBEsol, and corrected for its size", "program": "VASP 6.6.1, with our DFT code for the band gap and the permittivities, and pydefect 0.10.1 for the correction"}, "notes": ["Charges from +3 to +1 were calculated, in a supercell of 80 atoms whose images lie 10.4 Å apart. There, at one mean-value k-point, away from Γ, VASP relaxed ten defect structures with PBEsol, and then, with r²SCAN, the best at each charge that the defect held. A relaxation stops, often at its first step in the second functional, once it is predicted to gain under 4 meV more in the first or 8 meV in the second, and that gain is counted. One that runs out of steps may have up to 50 meV left. The size correction (after Kumagai and Oba) uses a static permittivity of 9.2 to 11.6 by axis.", "Only the nearest neighbours are listed, so longer bonds may be left out.", "A shallow level's depth isn't the hybrid's own, since the model takes its mass and permittivity from the study in r²SCAN.", "The remaining notes are on the crystal's structure and ground state.", "r²SCAN puts Cu's and Ag's filled d levels too high, so such a compound's gap is typically 0.8 to 1.5 eV too narrow, and can close."], "caution": "Some of these results are doubtful; see the notes after them.", "values": {"host_band_gap_eV": 2.3, "stable_charges": [1, 0], "further_charges_may_be_stable": true, "transition_levels": [{"charges": "+1/0", "above_valence_band_eV": 2.25, "below_conduction_band_eV": 0.04, "kind": "shallow donor"}]}, "structure": {"cell": {"a": 6.998, "b": 9.05, "c": 7.32, "beta": 114.95}, "sites": [["Ag", "4e", 0, 0.3321, 0.25], ["Sn", "4a", 0, 0, 0], ["As", "4e", 0, 0.6819, 0.25], ["O", "4e", 0, 0.0788, 0.25], ["O", "8f", 0.1032, 0.2114, 0.6235], ["O", "8f", 0.1838, 0.4315, 0.9159]], "relaxed_in": "r²SCAN", "starting_structure": "a calculated one from the Alexandria database"}, "ground_state": {"method": "r²SCAN", "program": "our DFT code", "energy_above_hull_meV_per_atom": 2, "magnetic_order": "none"}, "notes_on_the_results": {"notes": ["VASP then ran HSE06 on one of the defect's structures and on the perfect cell, with the atoms held. Those are the states that were stable in r²SCAN or might become so, and the hybrid hasn't tested any other charge. The valence-band top is the perfect cell's highest level, moved by r²SCAN's step from its k-point to the true top, and the gap of 2.3 eV is HSE06's by our DFT code. These values leave out spin–orbit coupling, which narrows the ground state's gap by 0.05 eV.", "As the Fermi level rises through the gap, the defect's charge goes from +1 to 0. (+1/0) is shallow: no supercell had that charge, and a hydrogen-like model with a calculated band mass of 0.32 free-electron masses binds it by roughly 0.043 eV. No negative state was found to be stable in the gap.", "Counting from the valence-band top, the study from r²SCAN's energies, in the same gap, has (+1/0) shallow, about 0.043 eV from the conduction-band bottom by a hydrogen-like model.", "At a charge of +1, it has 5 O at 2.14 to 2.55 Å, where Ag had 7 O at 2.29 to 2.74 Å (of which 2 O are now 2.77 Å away).", "No run was made at a charge of 0, so a deeper state there isn't ruled out. No run was made at a negative charge, since the search stops where PBEsol shows no level of the defect's own for more electrons, so such a state isn't ruled out."], "on_the_method": {"known_error": "This sort of defect wasn't checked systematically, but donors' levels deeper than 0.1 eV were 0.3 eV from measured ones on average, and anion vacancies' 0.5 eV."}}, "run_times": {"this_property": ["Our DFT code, r²SCAN single point (16 atoms, 45 k-points): 6 s on 4 vCPUs (AMD EPYC).", "Our DFT code, HSE06 single point with band energies (16 atoms, 84 k-points, bands at 2 k-points): 1.9 min on 16 vCPUs (AMD EPYC).", "Our DFT code, r²SCAN single point with band energies (16 atoms, 100 k-points, bands at 4 k-points): 13 s on 4 vCPUs (AMD EPYC).", "Our DFT code, r²SCAN DFPT Γ-point phonons, permittivity and Born charges with their ground state (16 atoms, 120 k-points, further k-points of its own for the field's response): 1.8 min on 16 vCPUs (AMD EPYC).", "pydefect, finite-size charge corrections, 14 runs: 2 to 3 s each on 4 vCPUs (AMD EPYC), summing to 32 s.", "Its runs, timed or not, include those on the perfect crystal, and the semilocal search for the defect's structures."]}}